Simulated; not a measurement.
{"formula": "TaON", "space_group": "I4_1md", "property": "elastic stiffness", "method": {"name": "r²SCAN, from the stresses under strains of about 1% with the atoms relaxed, at 0 K", "program": "dft", "known_error": "In our tests of r²SCAN on semiconductors and insulators without moments, the bulk modulus was typically 6% from the measured one (167 crystals), and the shear modulus 4%, mostly too high (57)."}, "notes": ["The constants are the independent ones, in Voigt's notation, with x along a and y in the plane of a and b.", "The first three moduli are a polycrystal's, as Hill's means of Reuss's and Voigt's bounds, and they give the sound speeds and the Debye temperature. The hydrostatic bulk modulus is a single crystal's, in the limit of zero pressure. The minimum conductivity is Cahill's estimate of what vibrations alone would carry in the same solid fully disordered, at high temperature, and isn't the crystal's.", "An elastically stable crystal can still have unstable vibrations.", "The values leave out spin–orbit coupling.", "The remaining notes are on the crystal's structure and ground state.", "The gap in r²SCAN is typically 20 to 30% too narrow, by our tests."], "values": {"bulk_modulus_GPa": 221, "shear_modulus_GPa": 73.4, "young_modulus_GPa": 198, "poisson_ratio": 0.35, "elastically_stable": true, "elastic_constants_GPa": {"C11": 479, "C12": 130, "C13": 164, "C33": 231, "C44": 49.1, "C66": 67.8}, "density_g_per_cm3": 8.93, "hydrostatic_bulk_modulus_GPa": 209, "bulk_modulus_bounds_GPa": [209, 234], "shear_modulus_bounds_GPa": [64.7, 82.1], "universal_anisotropy_index": 1.5, "bulk_over_shear_modulus": 3.02, "young_moduli_along_x_y_z_GPa": [363, 363, 143], "linear_compressibilities_along_x_y_z_per_TPa": [0.77, 0.77, 3.23], "longitudinal_sound_speed_km_per_s": 5.98, "transverse_sound_speed_km_per_s": 2.87, "mean_sound_speed_km_per_s": 3.22, "debye_temperature_K": 407, "minimum_lattice_thermal_conductivity_W_per_m_K": 1.2}, "structure": {"cell": {"a": 3.907, "c": 10.279}, "sites": [["Ta", "4a", 0, 0, 0], ["O", "4a", 0, 0, 0.2279], ["N", "4a", 0, 0, 0.8112]], "relaxed_in": "r²SCAN", "starting_structure": "a calculated one from the Alexandria database"}, "ground_state": {"method": "r²SCAN", "program": "dft", "energy_above_hull_meV_per_atom": 74, "magnetic_order": "none"}, "notes_on_the_results": {"notes": ["The remaining notes are on the crystal's structure and ground state.", "The crystal lies 74 meV per atom above another structure of this formula, a measured one (COD 1525454) in space group P2_1/c."]}, "run_times": {"this_property": ["r²SCAN relaxation in a fixed cell for the elastic constants, 5 runs (6 atoms, 243 k-points): from 6 s (2 steps) to 26 s (6 steps) on 4 vCPUs (AMD EPYC), summing to 87 s."]}}